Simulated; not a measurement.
{"formula": "La3Fe4Ga4", "space_group": "I-43m", "property": "electric field gradients and quadrupole couplings", "method": {"name": "r²SCAN", "program": "dft", "known_error": "In our tests on 74 crystals, none a known magnet or with a U, 83 quadrupole couplings lay typically 10% from the measured ones, but small ones can be far off, and in four salts with nearly degenerate d orbitals Fe's Mössbauer splittings were mostly 1.6 to 3 times too large."}, "notes": ["The gradients are for atoms at rest. Vzz is the tensor's principal value of largest size. A coupling is the size of eQVzz/h, for the isotope's tabulated quadrupole moment Q (Stone, IAEA, INDC(NDS)-0833, 2021).", "The remaining notes are on the crystal's structure and ground state.", "r²SCAN puts the magnetic metals Cr, Fe and Co too low in energy beside many of their compounds, so one that has been made can seem unstable, most of all where that element is among its competing phases.", "A non-collinear magnetic order, of which none was calculated, may be lower.", "r²SCAN can give a metal moments that are too large, or that the real one lacks, and can choose the wrong order."], "caution": "Some of these results are doubtful; see the notes after them.", "values": {"sites": {"La": {"Vzz_1e21_V_per_m2": -19.0, "asymmetry": 0.11, "isotope": "139La", "quadrupole_coupling_size_MHz": 94.8, "highest_NQR_line_MHz": 20.3}, "Fe": {"Vzz_1e21_V_per_m2": -4.4, "asymmetry": 0.63}, "Ga": {"Vzz_1e21_V_per_m2": -7.86, "asymmetry": 0.17, "Vzz_axis": "towards a neighbouring Fe", "isotope": "69Ga", "quadrupole_coupling_size_MHz": 32.5, "highest_NQR_line_MHz": 16.3}}}, "structure": {"cell": {"a": 7.679}, "sites": [["La", "6b", 0, 0.5, 0.5], ["Fe", "8c", 0.1145, 0.1145, 0.1145], ["Ga", "8c", 0.3003, 0.3003, 0.3003]], "relaxed_in": "r²SCAN", "starting_structure": "a calculated one from the Alexandria database"}, "ground_state": {"method": "r²SCAN", "program": "dft", "energy_above_hull_meV_per_atom": 159, "magnetic_order": "antiferromagnetic"}, "notes_on_the_results": {"notes": ["By Löwdin's projections, Ga's p orbital along the axis of Vzz holds 0.97 electrons, and the two across it 0.82 each on average. These counts move charge from anions to cations, so they compare only between sites with like neighbours, and to about 0.03 electron. In our tests an imbalance of under 0.2 electron followed the gradient poorly.", "At La and Fe, a coarser mesh of k-points may change the gradient by up to a quarter, or by 0.04 × 10²¹ V/m² where it is small.", "The gradients are those of the magnetic state, whose order, uneven filling of the orbitals or slight distortion can give a site a gradient or an asymmetry that the structure's symmetry forbids. Where it makes a site's atoms differ, the largest is given. Vzz runs from −7.86 to −6.71 at Ga, from −19.0 to −18.0 at La and from −4.40 to +2.15 at Fe. An NQR line leaves out the hyperfine field of that order, which would split it.", "The remaining notes are on the crystal's structure and ground state.", "In its magnetic order, a distortion strains the crystal by up to 0.8% and shifts atoms by up to 0.09 Å, which is averaged out in the structure that is given."]}, "run_times": {"this_property": ["r²SCAN single point with electric field gradients, 2 runs (22 atoms, spin-polarised): 3.4 min (240 k-points) and 5.2 min (420 k-points) on 16 vCPUs (AMD EPYC).", "r²SCAN single point (22 atoms, 240 k-points, spin-polarised): 3.9 min on 16 vCPUs (AMD EPYC).", "Together these used 3.3 vCPU-hours."]}}